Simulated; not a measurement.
{"formula": "La4Ni3O8", "space_group": "I4/mmm", "property": "lattice thermal conductivity", "of": {"temperature_K": 300}, "method": {"name": "the phonons' Boltzmann equation with three-phonon, four-phonon and isotope scattering but none by spins, and wave-like tunnelling between branches, on forces from r²SCAN+U", "program": "The DFT code, phono3py 4.13 and FourPhonon 1.3, with our own scripts for the force constants", "known_error": "In our test of r²SCAN near 300 K on 44 crystals that are bonded in three dimensions, it lay typically 13% above single crystals' measured values and 50% above polycrystals', and one in ten was off by a factor of 2. None of those was a metal or a magnet, or held hydrogen."}, "notes": ["The conductivity is a mean over directions, for the perfect lattice as it is at 0 K, whether or not that survives to this temperature.", "The force constants were fitted to the forces in 36 randomly displaced supercells, with Born charges found by perturbation theory with PBEsol+U, on the crystal as relaxed in that.", "The strongest bonds set the cubic forces' share, which says little of a loosely held atom.", "The carriers' medians are weighted by the heat that each mode carries, and that of the free path needn't be the product of the other two. These medians follow whichever modes still carry the heat, so more scattering can raise them.", "Branches are counted from the lowest at each wavevector.", "The phonons' mesh has 486 wavevectors, and a listed mode's share of the heat is that of all its equivalent wavevectors together. The modes nearest Γ also stand for the longer waves that the mesh misses, so their shares, and those of the lowest frequencies, depend on the mesh.", "Tunnelling between branches is in the conductivity, and is left out of the shares of the heat and of the medians. Tunnelling isn't calculated again for any figure in grains, with one isotope or without four-phonon scattering.", "The grains' walls are taken to scatter every phonon.", "The heat capacity and the diffusivity too are the vibrations' alone.", "Wavevectors q are in the reciprocal axes of the conventional cell.", "The remaining notes are on the crystal's structure and ground state.", "In our tests on oxides, the gap in r²SCAN with a U missed measured ones by 0.5 eV on average, and was about as often too wide as too narrow.", "r²SCAN+U can choose the wrong magnetic order, or give one to a crystal that really has none."], "caution": "The crystal's structure or ground state is in some doubt; see the notes after the results.", "values": {"conductivity_W_per_m_K": 4.9, "conductivity_by_axis_W_per_m_K": {"a": 5.8, "b": 5.8, "c": 3.1}, "isotopically_pure_conductivity_W_per_m_K": 4.9, "conductivity_in_100_nm_grains_W_per_m_K": 3.8, "lattice_thermal_diffusivity_mm2_per_s": 1.9, "isochoric_heat_capacity_MJ_per_m3_K": 2.56, "heat_carriers": {"median_free_path_nm": 12, "median_speed_km_per_s": 2.7, "median_lifetime_ps": 6.1, "percent_of_heat_capacity_that_carries_half_the_heat": 1.8}, "frequency_below_which_heat_is_carried_cm-1": {"50%": 80, "90%": 363}, "percent_of_heat_by_frequency_cm-1": {"0 to 50": 35, "50 to 100": 30, "100 to 150": 8, "150 to 200": 6, "200 to 250": 4, "250 to 300": 2, "300 to 350": 4, "350 to 400": 4, "400 to 450": 3, "over 450": 3}, "percent_of_heat_by_branch": {"1": 15, "2": 19, "3": 10, "4": 5, "5": 5, "6": 4, "7 to 45": 42}, "modes_that_carry_the_most_heat": [{"branch": 2, "at": "q = (1/9, 0, 1/3)", "equivalent_wavevectors": 8, "frequency_cm-1": 37, "speed_km_per_s": 3.5, "lifetime_ps": 36, "percent_of_heat": 6.1}, {"branch": 2, "at": "q = (1/9, 0, 0)", "equivalent_wavevectors": 4, "frequency_cm-1": 36, "speed_km_per_s": 3.6, "lifetime_ps": 51, "percent_of_heat": 5.6}, {"branch": 1, "at": "q = (1/9, 0, 1/3)", "equivalent_wavevectors": 8, "frequency_cm-1": 30, "speed_km_per_s": 3.7, "lifetime_ps": 26, "percent_of_heat": 5.0}, {"branch": 7, "at": "q = (1/9, 1/9, 1/3)", "equivalent_wavevectors": 8, "frequency_cm-1": 85, "speed_km_per_s": 5.3, "lifetime_ps": 11, "percent_of_heat": 3.5}, {"branch": 3, "at": "q = (0, 0, 1/3)", "equivalent_wavevectors": 2, "frequency_cm-1": 25, "speed_km_per_s": 5.7, "lifetime_ps": 74, "percent_of_heat": 3.4}, {"branch": 7, "at": "q = (1/9, 1/9, 0)", "equivalent_wavevectors": 4, "frequency_cm-1": 85, "speed_km_per_s": 5.6, "lifetime_ps": 13, "percent_of_heat": 2.4}, {"branch": 1, "at": "q = (1/9, 0, 2/3)", "equivalent_wavevectors": 8, "frequency_cm-1": 39, "speed_km_per_s": 3.1, "lifetime_ps": 20, "percent_of_heat": 1.9}, {"branch": 1, "at": "q = (1/9, 1/9, 1/3)", "equivalent_wavevectors": 8, "frequency_cm-1": 36, "speed_km_per_s": 3.4, "lifetime_ps": 14, "percent_of_heat": 1.8}], "heat_capacity_weighted_anharmonic_linewidth_percent_of_frequency": 3.2, "cubic_forces_at_classical_thermal_displacements_percent_of_harmonic": 17, "four_phonon_percent_of_heat_carrying_phonons_scattering": 9, "tunnelling_percent_of_conductivity": 9}, "structure": {"cell": {"a": 4.029, "c": 25.662}, "sites": [["La", "4e", 0, 0, 0.2992], ["La", "4e", 0, 0, 0.4339], ["Ni", "2a", 0, 0, 0], ["Ni", "4e", 0, 0, 0.1193], ["O", "4c", 0, 0.5, 0], ["O", "4d", 0, 0.5, 0.25], ["O", "8g", 0, 0.5, 0.1251]], "relaxed_in": "r²SCAN+U (U = 2.4 eV on Ni)", "starting_structure": "a measured one from the Crystallography Open Database"}, "ground_state": {"method": "r²SCAN+U", "program": "dft", "energy_above_hull_meV_per_atom": 123, "magnetic_order": "antiferromagnetic"}, "notes_on_the_results": {"notes": ["The forces are those of the antiferromagnetic state that was calculated, at 0 K. Its spins then have less symmetry than the crystal, so the fit averages the force constants over their domains, and misses the harmonic forces by 1.6%. Heat that the spins carry is left out, and so is their scattering of phonons. That scattering would lower the lattice's part, above all where the spins are disordered. In our test at 300 K, MnF₂, MnO and MnTe, and NiO and Fe₂O₃ with a U, came out at 0.7 to 1.4 times their measured conductivities, but Cr₂O₃ at 3.4 times.", "The conductivity would be 14% higher without four-phonon scattering, and 1% lower in the relaxation-time approximation.", "Our own correction for the longest sound waves, which phono3py's mesh samples poorly, gives 9% of the conductivity.", "A separate calculation of its harmonic spectrum, by frozen waves, found no imaginary mode at its own wavevectors.", "The remaining notes are on the crystal's structure and ground state.", "The lowest calculated mixture of competing phases rests on the fitted energy of Ni, with which that metal's compounds are usually off by 0.1 eV for each of its atoms, and seldom by over 0.3. Alloys and other metal-rich compounds of Ni are left out in r²SCAN+U, and one of them might lower the mixture."]}, "run_times": {"this_property": ["Drawing of randomly displaced supercells: 3 s on 4 vCPUs (Intel Xeon).", "r²SCAN+U single point, 40 runs (spin-polarised): from 46 s (150 atoms, 2 k-points) to 4.0 min (150 atoms, 8 k-points) on 16 vCPUs (AMD EPYC), summing to 69 min.", "PBEsol+U single point (30 atoms, 20 k-points, spin-polarised): 15 s on 4 vCPUs (AMD EPYC).", "PBEsol+U single point, 2 runs (30 atoms, spin-polarised): 24 s (160 k-points) and 54 s (100 k-points) on 16 vCPUs.", "PBEsol+U relaxation (30 atoms, 48 k-points, spin-polarised, 7 steps): 19 s on 16 vCPUs (AMD EPYC).", "PBEsol+U single point with band energies, 3 runs (30 atoms, 100 k-points, spin-polarised): from 19 s (bands at 10 k-points) to 40 s (bands at 78 k-points) on 16 vCPUs (AMD EPYC), summing to 79 s.", "PBEsol+U DFPT permittivity and Born charges with their ground state (30 atoms, 60 k-points, 72-point k-mesh for the field's response in a reduced basis, spin-polarised): 7.0 min on 32 vCPUs (AMD EPYC).", "phono3py and FourPhonon, phonon Boltzmann transport with three-phonon scattering and randomly sampled four-phonon processes, after a fit of force constants to given forces (15 atoms, 486 three-phonon q-points): 5.0 min on 16 vCPUs (AMD EPYC).", "Together these used 24 vCPU-hours."]}}